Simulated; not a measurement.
{"formula": "Cr2PSe6", "space_group": "P-31m", "property": "Bader charges", "method": {"name": "r²SCAN+rVV10, with Bader's analysis of the density", "program": "our DFT code", "known_error": "In our tests on over 100 crystals, our DFT code's and VASP's mean charges of an element differed by 0.01 e in the median, and by about 0.3 e at most, in perchlorates, where our DFT code's match a calculation with all the electrons."}, "notes": ["A Bader charge is not an oxidation state: in a salt it's usually smaller, and in an alloy it also counts how the atoms share the space.", "Our own script averages the atoms' charges, and gives any maximum of the density on a bond between two like atoms of a non-metal or metalloid to those atoms.", "Electrons between the atoms, as in an electride, count as an atom's unless the density has a maximum there.", "The remaining notes are on the crystal's structure and ground state.", "Without a U, r²SCAN+rVV10 can turn an insulating sulfide or selenide with moments into a metal, as r²SCAN did GaV₄S₈ in our tests, though most such metals had no gap in HSE06 either.", "r²SCAN+rVV10 can give a metal moments that are too large, or that the real one lacks, and can choose the wrong order."], "caution": "The crystal's structure or ground state is in some doubt; see the notes after the results.", "values": {"mean_charges_e": {"Cr": 1.21, "P": 0.55, "Se": -0.5}, "mean_basin_volumes_Å3": {"Cr": 10.3, "P": 12.6, "Se": 25.8}}, "structure": {"cell": {"a": 6.166, "c": 5.702}, "sites": [["Cr", "2c", "1/3", "2/3", 0], ["P", "1a", 0, 0, 0], ["Se", "6k", 0.3243, 0, 0.2408]], "relaxed_in": "r²SCAN+rVV10", "starting_structure": "a calculated one from the Alexandria database"}, "ground_state": {"method": "r²SCAN+rVV10", "program": "our DFT code", "energy_above_hull_meV_per_atom": 52, "magnetic_order": "antiferromagnetic"}, "notes_on_the_results": {"notes": ["The remaining notes are on the crystal's structure and ground state.", "In its magnetic order, a distortion strains the crystal by up to 0.5% and shifts atoms by up to 0.07 Å, which is averaged out in the structure that is given."]}, "run_times": {"this_property": ["Our DFT code, r²SCAN+rVV10 single point with Bader charges (36 atoms, 192 k-points, spin-polarised): 7.3 min on 16 vCPUs (AMD EPYC)."]}}